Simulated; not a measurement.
{"formula": "Ni11Ge2Se4", "space_group": "P4mm", "property": "magnetic ground state among collinear orders", "method": {"name": "r²SCAN+rVV10", "program": "dft", "known_error": "On metals of V to Ni other than oxides and halides in our tests, it told rightly whether a magnet has a net moment or is an antiferromagnet in 82 of 96, made strong magnets' net moments 14% too large on average, and gave moments to 13 of 22 that have no magnetic order. Its competing phases and elements may have used any of our builds. Put on one zero, their energies agreed within 0.13 meV per atom in nine of ten, but about one magnetic run in fifty ended in another state."}, "notes": ["The moments are spins alone, and a site's is that within a sphere whose radius is about 0.4 of its atom's shortest bond.", "A label such as Ni2 counts that element's sites, in the structure's order.", "The polarisation is averaged over about 0.1 eV, and is negative since it favours the spin of the negative moments.", "Moments that are too large can reverse the polarisation's sign, as they do in iron.", "In our tests, without rVV10, r²SCAN made most magnetic metals' net moments too large, a few by over half. A weak moment can be several times too large, and even a large one may not be real."], "caution": "Some of these results are doubtful; see the notes after them.", "values": {"magnetic_order": "ferrimagnetic", "kind_of_order_is_decided_in_this_method": false, "net_moment_μB_per_formula_unit": 0.04, "magnetisation_T": 0.002, "site_moments_μB": {"Ni2": -0.04, "Ni3": 0.06, "Ni4": -0.23, "Ni5": 0.13, "Ni6": -0.18, "Ni7": 0.29, "Se1": -0.03, "Se2": 0.04}, "spin_polarisation_at_fermi_level_percent": -12, "list_of_orders": [{"order": "the ground state's order (spins opposed in all of the Ni4–Ni7 pairs at 3.45 Å, all of the Ni6–Ni7 pairs at 5.53 Å and none of the Ni4–Ni6 pairs at 9.11 Å)", "energy_meV_per_magnetic_atom": -3.2}, {"order": "spins opposed in all of the Ni4–Ni7 pairs at 3.45 Å, all of the Ni6–Ni7 pairs at 5.53 Å and all of the Ni4–Ni6 pairs at 9.11 Å", "energy_meV_per_magnetic_atom": -3.2}, {"order": "spins opposed in none of the Ni4–Ni7 pairs at 3.45 Å, all of the Ni6–Ni7 pairs at 5.53 Å and none of the Ni4–Ni6 pairs at 9.11 Å", "energy_meV_per_magnetic_atom": -1.1}, {"order": "parallel spins (0.2 μB on only 2/3 of the Ni)", "energy_meV_per_magnetic_atom": 0}]}, "structure": {"cell": {"a": 3.572, "c": 18.1}, "sites": [["Ni", "1a", 0, 0, 0], ["Ni", "1a", 0, 0, 0.302], ["Ni", "1b", 0.5, 0.5, 0.5043], ["Ni", "2c", 0.5, 0, 0.0956], ["Ni", "2c", 0.5, 0, 0.4084], ["Ni", "2c", 0.5, 0, 0.5996], ["Ni", "2c", 0.5, 0, 0.9046], ["Ge", "1a", 0, 0, 0.503], ["Ge", "1b", 0.5, 0.5, 1], ["Se", "1a", 0, 0, 0.1765], ["Se", "1a", 0, 0, 0.8231], ["Se", "1b", 0.5, 0.5, 0.3191], ["Se", "1b", 0.5, 0.5, 0.681]], "relaxed_in": "r²SCAN+rVV10", "starting_structure": "a calculated one from the Materials Project"}, "ground_state": {"method": "r²SCAN+rVV10", "program": "dft", "energy_above_hull_meV_per_atom": 24}, "notes_on_the_results": {"notes": ["By their coarse meshes of k-points, the list's energies can be several meV off.", "The magnetic order is undecided, since the lowest states are too close to rank with confidence. One of them has a net moment of 0.9 μB per formula unit, and the values are for another. Spins are parallel out to 2.53 Å, and opposed in all of the Ni4–Ni7 pairs at 3.46 Å and in none of the Ni4–Ni4 pairs at 3.57 Å. DFT often gives a metal weak moments that the real one lacks, so this one's may not be real.", "This is the lowest state found from 15 collinear starts. The list's distances and energies, per magnetic atom, are from rougher runs with fewer k-points, on the structure relaxed from parallel spins. With the two compared states relaxed and with the full k-points, this state lies 1.8 meV per magnetic atom below parallel spins. The list leaves out the state without moments, which lies at +1.1. The atoms that count as magnetic here are 6/11 of the Ni."]}}